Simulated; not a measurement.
{"formula": "ErAl2", "space_group": "Fd-3m", "property": "surface energy and work function", "of": {"face": "(1 0 0)", "termination": "half a plane of Er, with 2 Al at 0.97 Å beneath it as cut"}, "method": {"name": "r²SCAN on a slab", "program": "our DFT code", "known_error": "In our r²SCAN tests, work functions were 0.2 eV too low on average and up to 0.7 (37 faces of 16 crystals), and five elements' mean surface energies within 21% of measurement; compounds' are untested."}, "notes": ["The surface stress is rough: in our test on one face of a metal, it went from 0.8 to 1.9 N/m with the mesh and the thickness.", "The cut leaves half of one plane on each side, and a face that ends in a whole plane can have very different values.", "The cut breaks 33.0 Er–Al (3.23 Å), 13.2 Al–Al (2.75 Å) and 6.6 Er–Er (3.37 Å) bonds per nm², for the two new faces together.", "The slab is bare and stoichiometric. A learned potential (PET-OMat) chose its cut and starting positions, from which r²SCAN relaxed it. A reconstruction may have been missed, and no other thickness was tried.", "The remaining notes are on the crystal's structure and ground state.", "Er is calculated as trivalent, with its 4f electrons held in the core, so their moment and levels are left out. Its PAW file is pslibrary's, regenerated with an added f projector that was set by agreement with VASP."], "caution": "The crystal's structure or ground state is in some doubt; see the notes after the results.", "values": {"surface_energy_J_per_m2": 1.54, "work_function_eV": 3.38, "tensile_surface_stress_averaged_over_directions_N_per_m": 1.1, "outer_atoms_move_out_from_slab_middle_A": {"Er": -0.1}}, "structure": {"origin_choice": 2, "cell": {"a": 7.78}, "sites": [["Er", "8a", 0.125, 0.125, 0.125], ["Al", "16d", 0.5, 0.5, 0.5]], "relaxed_in": "r²SCAN", "starting_structure": "a calculated one from the Materials Project", "slab": {"atoms": 48, "thickness_A": 15.6, "surface_cell": {"a": 7.78, "b": 7.78, "gamma": 90.0}}}, "ground_state": {"method": "r²SCAN", "program": "our DFT code", "energy_above_hull_meV_per_atom": 0, "magnetic_order_without_4f_moments": "none"}, "notes_on_the_results": {"notes": ["Another cut of this face gives 1.62 J/m², as the mean of its two sides.", "The remaining notes are on the crystal's structure and ground state.", "Learned potentials relaxed some other structures of this formula and put them higher, and DFT didn't calculate them, so one may still be lower."]}, "run_times": {"this_property": ["The learned potential PET-OMat, first guess at the structure, which DFT may not use (6 atoms): 10 s on 4 vCPUs (AMD EPYC).", "The learned potential PET-OMat, screening and relaxations of candidate slabs, 3 runs (at most 112 atoms): from 33 s (1 face) to 1.8 min (7 faces) on 16 vCPUs (AMD EPYC), summing to 3.0 min.", "Our DFT code, r²SCAN relaxation in a fixed cell, 6 runs (cell with vacuum): from 16 s (18 atoms, 49 k-points, 4 steps) to 87 s (36 atoms, 28 k-points, 4 steps) on 16 vCPUs (Intel Xeon), summing to 4.9 min.", "Our DFT code, r²SCAN single point, 8 runs: from 13 s (18 atoms, 100 k-points, cell with vacuum) to 2.0 min (36 atoms, 60 k-points, cell with vacuum) on 16 vCPUs (Intel Xeon), summing to 6.7 min.", "Our DFT code, r²SCAN single point, 3 runs (6 atoms): from 48 s (1,700 k-points) to 77 s (1,680 k-points) on 4 vCPUs (Intel Xeon), summing to 3.0 min.", "Together these used 4.1 vCPU-hours.", "These runs were for 6 cuts of its faces together."]}}